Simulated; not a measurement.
{"formula": "BaZn(BO3)F", "space_group": "P-6", "property": "point defect", "of": {"defect": "F vacancy"}, "method": {"name": "r²SCAN supercell at one k-point, searched from several starting structures in PBEsol, corrected for its size, and set against HSE06's band edges", "program": "VASP 6.6.1, with our DFT code for the band edges and the permittivity, and pydefect 0.10.1 for the correction", "known_error": "Seven anion vacancies' levels were 0.6 eV from measured ones on average; formation energies were 0.5 eV off for Schottky and Frenkel pairs, nearly all in halides, and a like calculation of neutral oxygen vacancies was 0.8 eV off."}, "notes": ["Charges from +1 to −1 were calculated, in a supercell of 56 atoms whose images lie 10.0 Å apart. There, at one mean-value k-point, away from Γ, VASP relaxed seven defect structures with PBEsol, and then, with r²SCAN, the best at each charge that the defect held. A relaxation stops, often at its first step in the second functional, once it is predicted to gain under 4 meV more in the first or 8 meV in the second, and that gain is counted. One that runs out of steps may have up to 50 meV left. The size correction (after Kumagai and Oba) uses a static permittivity of 8.9 to 11.7 by axis.", "The remaining notes are on the crystal's structure and ground state.", "The gap in r²SCAN is typically 20 to 30% too narrow, by our tests."], "caution": "Some of these results are doubtful; see the notes after them.", "structure": {"cell": {"a": 5.062, "c": 4.294}, "sites": [["Ba", "1a", 0, 0, 0], ["Zn", "1d", "1/3", "2/3", 0.5], ["B", "1f", "2/3", "1/3", 0.5], ["O", "3k", 0.3837, 0.074, 0.5], ["F", "1c", "1/3", "2/3", 0]], "relaxed_in": "r²SCAN", "starting_structure": "a measured one from the Crystallography Open Database"}, "values": {"host_band_gap_eV": 5.47, "stable_charges": [1, -1], "transition_levels": [{"charges": "+1/-1", "above_valence_band_eV": 3.96, "below_conduction_band_eV": 1.51}], "formation_energy_with_fermi_level_at_valence_band_top_eV": {"+1": -2.92, "0": 1.4, "-1": 4.99}, "formation_energy_with_fermi_level_in_mid_gap_eV": -0.19, "growth_for_these_energies": {"favours_the_defect": "most", "chemical_potentials_from_elements_at_0_K_eV": {"F": -4.58}, "in_equilibrium_with": ["the phases into which the crystal would decompose, in its place", "elemental Zn", "solid BaF₂ from the Materials Project", "solid ZnO from the Materials Project", "solid Ba₃B₆O₁₁F₂ from the Materials Project", "solid Ba₅Zn₂(BO₃)₄F₂ from the Materials Project"]}, "opposite_growth": {"chemical_potentials_from_elements_at_0_K_eV": {"F": -3.49}, "in_equilibrium_with": ["the phases into which the crystal would decompose, in its place", "O₂ gas at 1000 K and 1 bar", "solid BaF₂ from the Materials Project", "solid ZnO from the Materials Project", "solid Ba₃B₆O₁₁F₂ from the Materials Project", "solid Ba₅Zn₂(BO₃)₄F₂ from the Materials Project"], "adds_to_formation_energy_eV": 1.09}, "capture_of_a_carrier": {"charge_before": -1, "captures": "hole", "zero_phonon_line_eV": 3.59, "relaxation_energy_eV": 1.53, "mean_phonon_energy_meV": 49, "huang_rhys_factor": null, "classical_barrier_to_nonradiative_capture_eV": 0.69, "emission_peak_if_radiative_eV": 2.06, "emission_width_at_300_K_eV": 0.75}}, "ground_state": {"method": "r²SCAN", "program": "our DFT code", "energy_above_hull_meV_per_atom": 8, "magnetic_order": "none"}, "notes_on_the_results": {"notes": ["Aligned by the mean electrostatic potential, HSE06's valence-band top lies 0.88 eV below r²SCAN's, and its conduction-band bottom 0.38 eV above r²SCAN's, whose gap is 4.21 eV with the supercell's settings. Unless it is said below, a deep level stays put while those edges move, so its depth changes by that edge's shift.", "The level (+1/−1) takes more than one electron at once (negative U), and there the charge 0 lies 0.36 eV higher.", "At a charge of +1, its 2 nearest Zn (at first 2.15 Å away) move about 0.05 Å outwards. At a charge of −1, its 2 nearest Zn (at first 2.15 Å away) move about 0.9 Å inwards.", "These energies put the crystal 8 meV per atom above its competing phases of other formulas, which is within the functional's error, so it is taken as level with them, which narrows the chemical potentials' range or fixes them.", "At a charge of −1 the defect can capture a hole from the valence-band top, which frees 3.59 eV. The atoms then move, by 9.1 amu^½ Å in mass-weighted distance, and give 1.53 eV to phonons, so the emission peaks at 2.06 eV. Of that relaxation, 0.50 eV is the correction for the cell's size, mostly for the ions' polarisation beyond it. The motion and its forces are only those within the cell. By the forces that set off that motion, the phonons' mean energy is 49 meV, and so the Huang–Rhys factor is 31. That makes the band 0.65 eV wide at half its height in the cold, and 0.75 eV at 300 K. The two states' parabolas cross 0.69 eV up, which is the classical barrier to capture without light. Any error in HSE06's gap passes into these energies. This capture is at the level (0/−1), 3.59 eV above the valence-band top and 1.88 eV below the conduction-band bottom. That isn't among the levels above, since the state at a charge of 0 misses being stable by 0.36 eV where it comes nearest. In that state, with one unpaired electron and 77% of the atoms' spin on two Zn and six O, its 2 nearest Zn (at first 2.15 Å away) move about 0.25 Å inwards. Stiff modes rule the phonons' mean energy, and far softer ones the atoms' motion, so that Huang–Rhys factor can't be trusted. The hole is taken from its band's edge, though by this method it first traps itself in this crystal, by 0.73 eV, which would lower the zero-phonon line by as much. In our tests in GaN, this method's emission peaks were 0.15 to 0.9 eV too low.", "F₂ and O₂ are taken as no richer than at 1000 K and 1 bar, and all else is at 0 K. With the Fermi level less than 2.92 eV above the valence-band top, or less than 0.48 eV below the conduction-band bottom, its energy is below zero, so it would form until it had pushed the Fermi level back.", "HSE06 often makes so wide a gap too narrow, by a few tenths of an eV or, in the widest, by over 2 eV, so levels may lie further from one edge or both than is given, and one just inside the true gap may be missed. The edges' error also passes into the formation energies of charged states, and of those with a shallow or localised carrier."]}, "run_times": {"this_property": ["Our DFT code, r²SCAN single point (7 atoms, 150 k-points): 5 s on 4 vCPUs (Intel Xeon 6975P-C).", "Our DFT code, HSE06 single point with band energies (7 atoms, 80 k-points, bands at 3 k-points): 20 s on 16 vCPUs (AMD EPYC).", "Our DFT code, r²SCAN single point with band energies (7 atoms, 252 k-points, bands at 4 k-points): 7 s on 4 vCPUs (AMD EPYC).", "Our DFT code, r²SCAN DFPT Γ-point phonons, permittivity and Born charges with their ground state (7 atoms, 150 k-points, further k-points of its own for the field's response): 10 s on 16 vCPUs (AMD EPYC).", "pydefect, finite-size charge corrections, 7 runs: 2 s each on 4 vCPUs, summing to 14 s.", "Its runs, timed or not, include those on the perfect crystal, and any on an element, but not those behind its hull of competing phases."]}}